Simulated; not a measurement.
{"formula": "ScNb2C2", "space_group": "C2/c", "property": "optical response and colour of a metal", "method": {"name": "r²SCAN", "program": "dft", "known_error": "In our tests on 21 metals, its reflectance near 633 nm missed the measured one by 4 percentage points in the median, but by 19 to 28 in copper, TiN and AuAl₂, and in an earlier test by 38 in VN."}, "notes": ["The spectrum is that of independent particles, without local fields or spin–orbit coupling. The free electrons' damping isn't calculated, but taken as 0.1 eV. The transitions between bands are smeared by 0.1 eV, and their lifetimes, which would smooth peaks and dips, are left out.", "A reflectance is a flat surface's at normal incidence, and the colour is that of its mirror reflection in daylight. They and ε are means over polarisations. The film is free-standing and has that mean ε, and the sunlight is AM1.5G. The sphere is far smaller than the wavelength, and a value for a range is a mean over photon energy.", "The lowest plasmon is taken as the first energy at which ε₁ rises through zero with an ε₂ under 2, or under 5 if that zero is sharp. The strongest peak of energy loss can lie far higher. Over 8 eV ε₁ often grazes zero, so the plasmon can be many eV wide, and another zero could have counted. Its energy hasn't been tested against measurement."], "structure": {"cell": {"a": 5.553, "b": 9.539, "c": 5.561, "beta": 110.42}, "sites": [["Sc", "4e", 0, 0.0814, 0.25], ["Nb", "4e", 0, 0.4401, 0.25], ["Nb", "4e", 0, 0.7559, 0.25], ["C", "8f", 0.2396, 0.4132, 0.002]], "relaxed_in": "r²SCAN", "starting_structure": "a calculated one from the Alexandria database"}, "values": {"unscreened_plasma_energy_of_free_electrons_eV": 2.98, "least_unscreened_plasma_energy_over_polarisations_eV": 2.34, "polarisation_of_plasmon_and_onset": "in the direction in which the crystal conducts best", "lowest_plasmon_eV": 20.64, "interband_onset_eV": null, "reflectance_percent": {"450 nm": 42, "550 nm": 46, "633 nm": 49, "650 nm": 50}, "permittivity_at_633_nm": {"ε1": 0.18, "ε2": 16}, "interband_ε2": {"0.5 eV": 53, "0.75 eV": 52, "1 eV": 37, "1.25 eV": 26, "1.5 eV": 21, "2 eV": 15, "3 eV": 11, "5 eV": 10}, "colour_CIELAB": {"L*": 73, "a*": 1, "b*": 4, "C*": 5}, "sunlight_absorbed_by_an_opaque_piece_percent": 46, "daylight_through_a_10_nm_film_percent": 32, "width_of_hyperbolic_range_eV": 0.0, "absorption_of_a_small_sphere_in_water_um2_per_um3": {"400 to 700 nm": 17, "700 to 1350 nm": 5.9}, "mean_interband_ε2_from_800_to_2500_nm": 37}, "ground_state": {"method": "r²SCAN", "program": "dft", "energy_above_hull_meV_per_atom": 57, "magnetic_order": "none"}, "notes_on_the_results": {"notes": ["The free electrons' plasma energy is 2.98 eV (4.0 at 49° from c, 2.4 along b and 2.3 at 28° from a). The plasmon is given for light polarised in the direction in which the crystal conducts best. That polarisation's ε₁ first rises through zero at 2.71 eV, but with an ε₂ of 10 that is too damped to count as a plasmon. The lowest zero that is sharp, or has little loss, is the plasmon at 20.64 eV.", "For light polarised in the direction in which the crystal conducts best, the ε₂ of the transitions between bands is already over 1 at 0.3 eV, the lowest energy that is looked at, so no onset is given. A clear window, in which it stays under 1 just above the plasmon, is looked for only where the plasmon lies under 5 eV.", "At 633 nm, by axis, ε is −2.7 + 17i at 53° from c, 1.3 + 11i at 32° from a and 2.0 + 19i along b. Depending on the polarisation, the reflectance runs from 42 to 54%, a contrast of 13 points by the unrounded values.", "The absorption of a small sphere of it in water has no strong, clear peak between 0.5 and 5 eV, but rises to 41 μm² per μm³ by 5 eV. The sphere's plasmon needs ε₁ near −3.5 and a small ε₂.", "From 0.3 eV, the lowest energy that is looked at, to 2.71 eV, ε₁ is negative for one polarisation and positive for another, and that is the widest of several such stretches. But to count as hyperbolic it has to be larger in size than ε₂ in both, and no such range is 0.05 eV wide. Within that stretch it comes nearest at 0.55 eV, where ε is −29 + 65i at 48° from c and 20 + 43i at 28° from a."]}, "run_times": {"this_property": ["r²SCAN single point with independent-particle optics (10 atoms, 8×8×8 k-mesh, 120 bands, k·p interpolation between the k-points): 47 s on 16 vCPUs (AMD EPYC)."]}}